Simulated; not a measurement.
{"step": "Cu(CF3C(O)CC(CF3)O)* → Cu* + CF3C(O)CC(CF3)O*", "face": "θ-CuAl₂(101)", "about": "Part of a network of reactions for the thermal atomic layer deposition of CuAl2 on itself. The slab was cut from the crystal at rev-vdW-DF2's lattice (a = 6.044, c = 4.870 Å), and is 6.3 Å thick, with its lowest 42% of atoms held and Al and Cu outermost. In rev-vdW-DF2 its surface energy is 20% above that of the lowest face that was tried, (001), at chemical potentials midway between those of the film's equilibria with its two neighbouring solids. In rev-vdW-DF2's tests of this slab with Cl, CO and an adatom, a finer k-mesh than the energies' moved an energy of adsorption by up to 0.03 eV (2.5%), a wider cell (where the site was the same) by 0.01 eV (1.1%), and more held layers by 0.11 eV (10.4%), where the percentages are of those energies' mean size. By rev-vdW-DF2's static energies this ending would take up more Al even at the film's Al-poor limit, so a lone fragment here binds to a face that would probably be partly covered. The film is taken to be this form of the crystal, though it may grow in another, or be amorphous.", "method": "Plane-wave PAW DFT in our DFT code. rev-vdW-DF2 made the structures and vibrations, from starts that learned potentials proposed, and r²SCAN+rVV10, optB88-vdW and RPBE are single points on those structures. optB88-vdW is close kin to rev-vdW-DF2, so their agreement shows little, and RPBE has no dispersion, so it binds large fragments too weakly. A star marks what is adsorbed. Each fragment is alone in its cell on a clean face, where a film that grows is crowded and rough. Energies are electronic, with no zero-point energy unless they say so. The slab is Al64Cu32, with its lowest 40 atoms held, in a cell of 1.88 nm² by 25 Å, with a dipole correction. Its k-mesh is 2×2 shifted for structures and 2×2 shifted for energies, which are extrapolated from a Gaussian smearing of 0.2 eV. Each energy had a search for lower electronic states. rev-vdW-DF2's also tested for a magnet, and the other methods have spin only where it found one. Wavenumbers are with the slab held still, so by the reduced mass the stretch of a bond to one of its atoms is too low, by up to about half where that atom is much the lighter. Reactants and products are each at their lowest found, and apart, from runs that aren't among those timed here. Atoms count as bonded within 1.22 times the sum of their covalent radii plus 0.1 Å, and hollows of different stacking aren't told apart.", "search": "The learned potential PET-MAD began 32 scans, and refined the lowest, which it also tried at 24 other places. Another learned potential climbed from 32 copies of the lowest tops. DFT tried 4 of the lowest paths, and a lower one may exist. Moves between sites and conformers are taken to be faster than the step. One calculator jumped between all these structures, which is the likely cause of any warning on its trajectory's energy.", "known_errors": ["Against 15 barriers of small molecules on Ru, Rh, Ir and NiAl, derived from measurements (three are those of functionals that match molecular beams, one of them RPBE), the mean absolute error was 0.41 eV (46% of the mean size) in rev-vdW-DF2, 0.50 (55%) in r²SCAN+rVV10, 0.35 (39%) in optB88-vdW and 0.16 (18%) in RPBE. On average rev-vdW-DF2 put the 7 from the gas 0.56 eV (77%) too low, the 5 splittings on the surface 0.29 eV (31%) too low and the 3 recombinations 0.28 eV (22%) too high. In rev-vdW-DF2, 29 differences between them of over 0.2 eV (0.87 on average) were 58% off, and 86% had the right sign. So rev-vdW-DF2 missed our pass mark (0.2 eV and 25%, with differences under 50% off and 85% right in sign). RPBE met it. Trends between faces are barely tested. No measured case had a halogen, a precursor or a large ligand, or was on Mo or a silicide.", "In all 26 whole reactions that were checked against tabulated enthalpies (of metal halides, carbonyls and RuO₄), all four methods put the way from the gaseous precursor to the film too far uphill, by a mean 1.6 to 1.9 eV a molecule (47% to 57% of the mean size). Their spread doesn't show this error, and how it's shared among the steps is unknown.", "A random 162 steps were searched again on PET-MAD alone, about three times as hard and from another seed. In rev-vdW-DF2 its top was over 0.1 eV lower (about 14% of a typical barrier) in 24, and that much higher in 11. Only 10 of the lower ones were converged saddles that lead to the products, and those were at most 0.5 eV lower.", "As a test of the program alone, VASP made r²SCAN+rVV10 single points on the same structures for 1099 steps of smaller fragments without spin. Its barriers differed from our DFT code's by a mean 0.004 eV (0.6% of their mean size), and by at most 0.03."], "outcome": "The top is a saddle that was converged on DFT's forces, with a negative curvature along its mode. DFT relaxations from its two sides gave the structures before and after it. Those could stop at 0.05 eV/Å, so either may be a shelf and no true minimum.", "top_above_the_reactants_eV": {"rev-vdW-DF2": 0.35, "r²SCAN+rVV10": 0.55, "optB88-vdW": 0.29, "RPBE": 0.19, "range": "0.36 eV, 104% of their mean size (0.26 eV without RPBE)"}, "reaction_energy_eV": {"rev-vdW-DF2": -0.24, "r²SCAN+rVV10": -0.25, "optB88-vdW": -0.35, "RPBE": 0.18, "range": "0.53 eV, 208% of their mean size (0.11 eV without RPBE)", "signs": "differ, but only by RPBE's"}, "rates": {"about": "By transition-state theory, at kT/h over the highest in free energy of the top and the two sides, with no tunnelling, diffusion or count of equivalent paths. Where two fragments meet, a constant is per site, and is to be multiplied by both coverages. The adsorbate's atoms vibrate harmonically on a rigid slab, with imaginary modes and those under 50 cm⁻¹ raised to that, which understates the entropy of what is loosely bound.", "°C": [200, 300, 400], "forward": {"rev-vdW-DF2_zero_point_change_to_the_top_eV": 0.01, "rev-vdW-DF2_prefactor_over_the_top_at_300_°C_per_s": "2.7e+12", "log10_rate_constant_per_s": {"rev-vdW-DF2": [8.6, 9.3, 9.7], "r²SCAN+rVV10": [6.4, 7.4, 8.2], "optB88-vdW": [9.2, 9.8, 10.2], "RPBE": [10.3, 10.7, 10.9], "range": [3.9, 3.3, 2.7], "range_without_RPBE": [2.8, 2.4, 2.0]}}, "backward": {"rev-vdW-DF2_zero_point_change_to_the_top_eV": 0.02, "rev-vdW-DF2_prefactor_over_the_top_at_300_°C_per_s": "1.2e+13", "log10_rate_constant_per_s": {"rev-vdW-DF2": [6.5, 7.7, 8.5], "r²SCAN+rVV10": [4.2, 5.8, 6.9], "optB88-vdW": [6.0, 7.2, 8.1], "RPBE": [12.8, 12.8, 12.9], "range": [8.6, 7.0, 6.0], "range_without_RPBE": [2.3, 1.9, 1.6]}}}, "in_rev-vdW-DF2": {"apart": {"Cu(CF3C(O)CC(CF3)O)*": "Cu to 5 Al and 1 Cu; O to 1 Al (×2); C to 1 Al and 1 Cu", "Cu*": "Cu to 5 Al and 1 Cu", "CF3C(O)CC(CF3)O*": "O to 2 Al; C to 2 Al; C to 1 Al and 1 Cu; C to 1 Cu; O to 1 Al"}, "along_the_path": {"before": {"eV_against_the_top_on_the_structures_mesh": -0.27, "parting_Cu1–C4_Å": 2.04, "bonded": "Cu to 4 Al and 1 Cu; O to 1 Al (×2); C to 1 Cu"}, "top": {"eV_against_the_top_on_the_structures_mesh": 0.0, "parting_Cu1–C4_Å": 2.82, "bonded": "Cu to 3 Al and 2 Cu; O to 1 Al (×2); C to 1 Cu"}, "after": {"eV_against_the_top_on_the_structures_mesh": -0.12, "parting_Cu1–C4_Å": 3.7, "bonded": "Cu to 5 Al and 2 Cu; O to 1 Al (×2); C to 1 Cu"}}, "at_the_top": {"bonds_to_the_slab_Å": {"Cu1–Al(s)": [2.36, 2.42, 2.43], "Cu1–Cu(s)": [2.69, 2.76], "O2–Al(s)": [1.81], "C4–Cu(s)": [2.06], "O6–Al(s)": [1.85]}, "own_bonds_Å": {"O2–C3": 1.31, "C3–C4": 1.38, "C4–C5": 1.38, "C5–O6": 1.31, "C5–C7": 1.53, "C7–F8": 1.35, "C7–F9": 1.36, "C7–F10": 1.35, "C3–C11": 1.53, "C11–F12": 1.36, "C11–F13": 1.35, "C11–F14": 1.35}, "bader_charge_e": -2.57, "bader_charges_e": {"Cu1": -0.89, "O2": -1.32, "C3": 0.72, "C4": -0.26, "C5": 0.71, "O6": -1.31, "C7": 1.76, "F8": -0.63, "F9": -0.63, "F10": -0.61, "C11": 1.77, "F12": -0.63, "F13": -0.63, "F14": -0.61}, "work_function_eV": {"clean": 4.58, "with_it": 5.02}, "d_band_centre_of_the_bonded_atoms_when_clean_eV": -3.46, "largest_move_of_a_slab_atom_Å": 0.62, "wavenumbers_cm-1": "23i 25 37 50 61 68 86 96 120 132 140 165 180 183 241 264 296 325 383 469 481 493 494 500 532 591 629 675 677 693 743 848 1049 1059 1086 1127 1135 1157 1243 1258 1373 1580", "structure_Å": "Cu1 0.00 0.00 -0.05; O2 3.53 0.96 1.68; C3 3.06 -0.15 2.19; C4 2.08 -0.94 1.60; C5 1.12 -1.75 2.15; O6 0.57 -2.77 1.53; C7 0.46 -1.49 3.51; F8 0.96 -0.39 4.12; F9 -0.88 -1.30 3.36; F10 0.63 -2.55 4.33; C11 3.90 -0.61 3.39; F12 5.19 -0.81 2.99; F13 3.46 -1.77 3.91; F14 3.91 0.32 4.36; Cu(s) -0.84 -1.61 -2.04; Al(s) 1.30 -0.15 -2.01; Al(s) 0.46 2.30 -0.67; Cu(s) -2.09 1.80 -0.26; Al(s) -2.30 -0.68 0.27; Al(s) 3.21 1.45 -0.03; Cu(s) 2.78 -1.37 -0.28; Al(s) 0.68 -2.91 -0.31"}}, "notes": ["Whatever has over nine atoms other than H is in a wider cell than the rest. Each energy is taken against its own cell's clean slab."], "run_times": ["a search for a fragment's poses with the learned potential PET-MAD (110 atoms): 1,301 s on 16 vCPUs (Intel Xeon).", "a search for a step's saddles with the learned potential PET-MAD (110 atoms): 875 s on 16 vCPUs (Intel Xeon).", "rev-vdW-DF2 search for a saddle and its ends in our DFT code, with the learned potential PET-MAD choosing the steps, 2 runs (110 atoms): 1,275 to 1,609 s each on 16 vCPUs (AMD EPYC, Intel Xeon).", "rev-vdW-DF2 relaxation of a slab in our DFT code (96 atoms): 142 s on 16 vCPUs (Intel Xeon).", "rev-vdW-DF2 single point on a slab in our DFT code, with a search for lower electronic states, 3 runs (96 to 110 atoms): 40 to 332 s each on 16 vCPUs (Intel Xeon).", "r²SCAN+rVV10 single point on a slab in our DFT code, with a search for lower electronic states, 2 runs (96 to 110 atoms): 136 to 189 s each on 16 vCPUs (AMD EPYC, Intel Xeon).", "optB88-vdW single point on a slab in our DFT code, with a search for lower electronic states, 2 runs (96 to 110 atoms): 31 to 100 s each on 16 vCPUs (AMD EPYC, Intel Xeon).", "RPBE single point on a slab in our DFT code, with a search for lower electronic states, 2 runs (96 to 110 atoms): 27 to 28 s each on 16 vCPUs (AMD EPYC).", "searches for saddles and their ends with a learned potential, and not DFT (110 atoms): 25 s on one shared H100.", "rev-vdW-DF2 force constants of an adsorbate by finite differences in our DFT code, 3 runs (110 atoms): 913 to 1,281 s each on 16 vCPUs (AMD EPYC, Intel Xeon)."]}